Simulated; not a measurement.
{"formula": "FeCo14Ga", "space_group": "Cmmm", "property": "plasma frequency and Fermi velocity", "method": {"name": "r²SCAN", "program": "The DFT code and BoltzTraP2 26.3.1", "known_error": "In our tests on 28 metals, its plasma frequencies missed the measured ones by 13% in the median and were mostly too high, most of all in the magnets Fe and FeSn, at 1.7 and 2.6 times the measured."}, "notes": ["BoltzTraP2 interpolated the bands from 1353 irreducible k-points. The sums over the Fermi surface are at 300 K, without spin–orbit coupling. The plasma frequency is Drude's, unscreened. All electrons are taken to have one mean free path λ, which isn't calculated. Correlations that make electrons heavier are left out.", "These are the figures of the magnetic order that is given, and can change much with that order.", "The remaining notes are on the crystal's structure and ground state.", "r²SCAN puts the magnetic metals Cr, Fe and Co too low in energy beside many of their compounds, so one that has been made can seem unstable, most of all where that element is among its competing phases.", "r²SCAN can give a metal moments that are too large, or that the real one lacks, and can choose the wrong order."], "values": {"plasma_frequency_eV": 6.11, "rms_fermi_velocity_1e5_m_per_s": 4.59, "resistivity_times_mean_free_path_1e-16_ohm_m2": 7.88, "lowest_plasma_frequency_eV": 5.9, "highest_plasma_frequency_eV": 6.26, "resistivity_times_mean_free_path_along_best_axis_1e-16_ohm_m2": 6.19, "resistivity_times_mean_free_path_along_worst_axis_1e-16_ohm_m2": 11.7, "spin_polarisation_of_current_percent": 50}, "structure": {"cell": {"a": 5.627, "b": 7.964, "c": 7.972}, "sites": [["Fe", "2a", 0, 0, 0], ["Co", "2c", 0.5, 0, 0.5], ["Co", "2d", 0, 0, 0.5], ["Co", "4e", 0.25, 0.25, 0], ["Co", "4f", 0.25, 0.25, 0.5], ["Co", "8n", 0, 0.2515, 0.2518], ["Co", "8o", 0.2451, 0, 0.2533], ["Ga", "2b", 0.5, 0, 0]], "relaxed_in": "r²SCAN", "starting_structure": "a calculated one from the Alexandria database"}, "ground_state": {"method": "r²SCAN", "program": "dft", "energy_above_hull_meV_per_atom": 14, "magnetic_order": "ferromagnetic"}, "notes_on_the_results": {"notes": ["The plasma frequency is 6.26 eV along b, 6.17 along a and 5.90 along c, with a root mean square of 6.11.", "The resistivity times λ is 6.19 × 10⁻¹⁶ Ω m² along b, 7.48 along a and 11.7 along c, with a harmonic mean of 7.88.", "The mean plasma frequency is 5.29 eV for the majority spin and 3.06 eV for the minority spin, which add in squares. In these sums the two spins have 0.13 and 0.63 states per eV and atom, with root-mean-square velocities of 9.62 and 2.53 × 10⁵ m/s. With one relaxation time, the current's spin polarisation is 50%, in favour of the majority spin.", "The remaining notes are on the crystal's structure and ground state.", "The crystal's relaxation began in space group Amm2 with 16 atoms in the primitive cell, and ended within 0.03 Å of the higher symmetry of space group Cmmm."]}, "run_times": {"this_property": ["r²SCAN single point with band energies, 17 runs (16 atoms, 1,152 k-points, spin-polarised): from 77 s (bands at 169 k-points) to 1.8 min (bands at 160 k-points) on 16 vCPUs (AMD EPYC), summing to 26 min.", "BoltzTraP2, band interpolation and Boltzmann transport, 4 runs (16 atoms): from 37 s (26 bands, 78 irreducible k-points) to 57 s (27 bands, 1,353 irreducible k-points) on 4 vCPUs (AMD EPYC), summing to 3.2 min.", "Together these used 7.2 vCPU-hours."]}}